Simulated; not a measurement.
{"formula": "NiPNO5", "space_group": "Pmn2_1", "property": "spontaneous polarisation and its reversal", "method": {"name": "r²SCAN+U+rVV10 (U = 2.4 eV on Ni), with a search for a non-polar structure from which the Berry phase could be followed, at 0 K", "program": "The DFT code, with our own scripts for that search", "known_error": "The error of these figures isn't known, since our tests against measurement counted no such run."}, "notes": ["References were sought only in the cell of the crystal's magnetic order. An antipolar order that needs a larger cell wasn't tried, and could lie far lower, even below the crystal.", "The remaining notes are on the crystal's structure and ground state.", "In our tests on oxides of divalent Mn or Ni, the gap in r²SCAN with a U was mostly too narrow, by up to 1.8 eV.", "r²SCAN+U+rVV10 can choose the wrong magnetic order, or give one to a crystal that really has none."], "caution": "Some of these results are doubtful; see the notes after them.", "structure": {"cell": {"a": 6.095, "b": 6.977, "c": 5.201}, "sites": [["Ni", "2a", 0, 0.1544, 0], ["P", "2a", 0, 0.88, 0.4922], ["N", "2a", 0, 0.6972, 0.9879], ["O", "2a", 0, 0.0742, 0.3617], ["O", "2a", 0, 0.5656, 0.8687], ["O", "2a", 0, 0.9197, 0.794], ["O", "4b", 0.2042, 0.758, 0.4404]], "relaxed_in": "r²SCAN+U+rVV10 (U = 2.4 eV on Ni)", "starting_structure": "a calculated one from the Alexandria database"}, "values": {"spontaneous_polarisation_μC_per_cm2": null, "switching_barrier_upper_bound_meV_per_atom": null, "polar_well_depth_upper_bound_meV_per_atom": null, "ideal_switching_field_upper_bound_MV_per_cm": null}, "ground_state": {"method": "r²SCAN+U+rVV10", "program": "dft", "energy_above_hull_meV_per_atom": 230, "magnetic_order": "antiferromagnetic"}, "notes_on_the_results": {"notes": ["Those differ slightly, which adds to the error of any difference between the runs, and can by itself fail a check.", "No polarisation or barrier is given. The reference is a non-polar structure halfway to the reversed crystal, but the electrons' state and its Berry phase couldn't be followed smoothly to it. Each atom is taken straight to a nearby place of its kind in the reversed copy, so routes on which a group turns far, and most on which layers slide, aren't tried.", "Relaxed with its symmetry held, the reference has space group P2_1/m, and came out 16.9 meV per atom above the crystal.", "With its own axes and origin, it has a = 6.079 Å, b = 5.363 Å, c = 6.649 Å and beta = 97.04°, with Ni at 2e (0.226, 0.25, 0.3113), P at 2e (0.7311, 0.25, 0.3532), N at 2e (0.3402, 0.25, 0.7675), O at 2e (0.2038, 0.25, 0.8618), O at 2e (0.51, 0.25, 0.2126), O at 2e (0.9162, 0.25, 0.2152) and O at 4f (0.2531, 0.5143, 0.5154).", "Another reference, in space group P2_1/m, lies 162 meV per atom above the crystal. It gives no polarisation, since the electrons' state and its Berry phase couldn't be followed smoothly to it.", "The lowest reference did relax, but we give no depth for the polar well where a calculation on its route failed or is in doubt.", "With a U this crystal's electrons have several states, which weren't searched again in the reference. That could therefore lie lower, so its energy, the well's depth and the field aren't given as values. Where a reference slides back into the crystal, it is relaxed again from a symmetric filling of the orbitals, which can leave it tens of meV per atom too high."]}, "run_times": {"this_property": ["r²SCAN+U+rVV10 relaxation, 6 runs (32 atoms, spin-polarised): from 20 s (24 k-points, 2 steps) to 2.7 min (24 k-points, 30 steps) on 16 vCPUs (AMD EPYC), summing to 7.0 min.", "r²SCAN+U+rVV10 single point with band energies, 7 runs (32 atoms, spin-polarised): from 36 s (108 k-points, bands at 8 k-points) to 79 s (108 k-points, bands at 69 k-points) on 16 vCPUs (AMD EPYC), summing to 6.7 min.", "r²SCAN+U+rVV10 single point with Berry-phase polarisation, 17 runs (32 atoms, spin-polarised): from 2.4 min to 3.7 min (both of those: 63 k-points) on 16 vCPUs (AMD EPYC), summing to 54 min.", "r²SCAN+U+rVV10 single point with Berry-phase polarisation, 11 runs (32 atoms, spin-polarised): from 25 s (45 k-points) to 45 s (63 k-points) on 16 vCPUs (AMD EPYC), summing to 6.1 min.", "Together these used 20 vCPU-hours."]}}